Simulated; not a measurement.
{"material": "amorphous SiO₂/largely crystalline HfO₂ with an oxide layer of 50% Nb and 50% Ti", "family": "dipole layers between amorphous silica and largely crystalline hafnia", "design": {"dopant": "Nb", "codopant": "Ti", "share": 50}, "added_cations_1e14_per_cm2": {"Nb": 3.63, "Ti": 3.63}, "method": "Learned potentials made this structure. NEP89 quenched the two films, and PET-MAD relaxed them, and then, with every mass set to 25 u, melted the middle of the stack at 5000 K, held it at 3200 K for 4.5 ps, cooled it to 1400 K in 9 ps and then to 100 K, and relaxed it. r²SCAN at 500 eV (PAW, Γ point, dipole correction) then relaxed it for up to 12 steps, towards 0.12 eV/Å. Atoms tagged 0 stayed where the potentials put them, and those tagged 2 moved as one body. The undoped stacks' and crystalline oxides' values were calculated beforehand in the DFT code, with the same PAW files. A threshold shift is the vacuum step of a blank, which is the same stack with a layer of HfO₂, less this stack's.", "check_against_measurements": "This method missed its check: for six elements, differences between mean shifts were 0.32 V off, where 0.25 was allowed and predicting no change gives 0.44. That supports a large change's direction, and not its size. The other quantities are unchecked. No measured shift was compared for Nb. Measured with Ti alone, in other stacks: about +0.25 V for 1 nm of its oxide (Maeng et al., Applied Physics Letters 96, 082905, 2010).", "limits": "There is no silicon channel, gate metal or fixed charge, and the layer was put at the interface by hand. The potentials have no explicit long-range electrostatics. PET-MAD's energies favour large dipoles more than r²SCAN's do, so it probably exaggerates differences between layers. The slab's free faces can set its gap. The melt's height is fixed by an assumed volume for each oxide, which the added thickness mostly repeats.", "note": "This is one small glass. Its step scatters from glass to glass by 0.6 to 1.2 V, depending on the layer, so only the mean of many is a prediction. A state's shares are as the DFT code divides it among the atoms, and another division would give other shares.", "zero_of_the_shifts": "The blank only adds HfO₂ to HfO₂, which should shift nothing, yet its vacuum step lies 0.26 ± 0.05 V from that of the stack with no layer, for an unknown cause. So the zero of these shifts is unsure by about that much, and those from the blank were mostly more negative than the measured ones. This layer's mean shift is negative from the blank and positive from the stack with no layer, so the calculation doesn't show which way it moves a threshold.", "threshold_shift_of_all_cells_V": {"mean": -0.101, "standard_error": 0.06, "cells": 127, "mean_from_the_stack_with_no_layer": 0.162}, "r2SCAN": {"vacuum_step_hafnia_less_silica_eV": -0.636, "slab_gap_eV": 3.172, "highest_filled_state_shares": {"O": 0.94, "Si": 0.0, "Hf": 0.06, "Ti": 0.0, "Nb": 0.0}, "lowest_empty_state_shares": {"O": 0.26, "Si": 0.0, "Hf": 0.02, "Ti": 0.39, "Nb": 0.33}, "threshold_shift_V": -0.746, "largest_force_left_eV_per_angstrom": 0.102, "dopants": {"Nb": {"effective_coordination_number": 4.78, "oxygen_bond_angstrom": 1.933, "share_of_its_oxygens_on_Si": 0.05, "share_of_its_oxygens_on_Hf": 0.68}, "Ti": {"effective_coordination_number": 3.88, "oxygen_bond_angstrom": 1.84, "share_of_its_oxygens_on_Si": 0.41, "share_of_its_oxygens_on_Hf": 0.29}}, "Si_O_Si_bridges": 44, "oxygens_on_one_Si": 8, "O_O_bonds": 0}, "structure_from_the_learned_potentials": {"cell_angstrom": [10.5, 10.5, 30.0], "elements": "O O O O O O O O Si O Si O O O Si O Si O O Si O Si O O Si Si Si O O O Si O O O Si O Si O O O Si O O O O O O O O Si Si Si Si O Si O O O O Si O O Si O Si O Si O O O Si Si Hf O O Hf Hf O O O O Hf O O O O O Hf O Hf O O O O Hf O O Hf O Hf O Hf O O O O O O Hf O O O O Hf Hf Hf O Hf O O Hf O O O Hf O Hf O O O Hf Hf O O Hf O Hf O O O Hf O Hf O Ti Ti Nb O O O Nb O Ti O O O Ti O Nb O O O O O O O O O Nb O", "tags": "00101010110110110010100000011110010101010110100010100010111100111010101121212222121221211112112121121212221122221211212211212212212211211112121111111111111111111111111111", "positions_angstrom": [[5.346, 7.885, 5.817], [6.791, 5.822, 6.218], [8.543, 9.739, 10.399], [0.037, 2.566, 7.033], [5.164, 4.2, 17.253], [3.437, 4.273, 8.452], [5.758, 3.049, 11.337], [1.665, 0.792, 6.065], [4.552, 9.8, 11.582], [7.721, 1.728, 10.505], [1.586, 2.216, 6.827], [7.866, 4.242, 12.266], [9.409, 7.388, 10.825], [2.336, 8.826, 7.564], [8.448, 0.63, 9.603], [1.374, 3.25, 9.915], [7.77, 0.373, 6.666], [4.191, 5.452, 6.194], [7.056, 4.939, 9.911], [1.474, 7.513, 8.04], [5.746, 0.298, 11.141], [8.383, 5.905, 6.487], [7.542, 0.557, 8.262], [5.347, 9.317, 8.014], [9.937, 8.491, 6.277], [5.214, 8.133, 9.128], [2.143, 9.734, 6.203], [9.832, 2.541, 11.51], [4.962, 8.885, 12.818], [4.233, 8.775, 10.298], [8.003, 8.281, 10.868], [5.153, 6.782, 8.213], [8.458, 3.424, 8.353], [4.6, 2.276, 18.793], [2.932, 2.97, 9.267], [3.441, 0.353, 12.213], [5.375, 6.476, 6.616], [6.706, 7.952, 9.9], [8.534, 5.994, 8.113], [0.974, 8.686, 11.83], [9.028, 3.075, 6.855], [7.021, 1.684, 13.112], [9.622, 4.811, 10.395], [8.937, 9.77, 6.367], [1.212, 6.087, 11.887], [9.098, 7.178, 5.741], [3.725, 9.862, 5.762], [1.899, 6.135, 7.26], [10.012, 1.128, 9.375], [8.52, 4.809, 9.223], [5.067, 5.597, 13.548], [2.922, 4.879, 7.021], [5.168, 9.394, 6.385], [10.449, 7.977, 7.732], [6.301, 8.316, 13.543], [0.84, 8.941, 5.498], [5.515, 5.586, 11.944], [1.342, 1.102, 11.34], [7.472, 8.212, 12.403], [0.37, 2.059, 10.391], [6.382, 10.398, 5.952], [2.355, 1.893, 8.214], [0.57, 7.328, 11.039], [3.66, 2.202, 10.441], [6.543, 1.633, 11.591], [8.192, 1.866, 6.158], [2.828, 1.832, 11.819], [2.261, 3.598, 6.23], [1.425, 7.27, 9.632], [8.988, 4.465, 6.003], [9.456, 4.06, 11.837], [6.476, 4.479, 11.322], [3.942, 2.371, 24.076], [9.268, 0.552, 20.667], [2.653, 4.124, 24.446], [5.848, 7.636, 18.926], [1.276, 4.123, 22.977], [0.154, 9.373, 22.68], [7.934, 5.866, 22.486], [7.928, 9.368, 22.485], [5.508, 0.351, 17.168], [3.938, 9.371, 24.077], [6.998, 9.486, 18.82], [5.407, 5.872, 22.679], [5.093, 7.621, 24.498], [7.191, 2.168, 18.591], [2.68, 9.371, 22.494], [5.475, 4.367, 19.269], [9.516, 8.858, 18.703], [2.75, 2.335, 20.269], [1.378, 10.383, 14.356], [7.898, 7.62, 24.438], [6.751, 0.673, 20.856], [3.525, 1.979, 16.059], [1.276, 7.624, 22.978], [3.457, 5.668, 13.604], [2.648, 0.621, 24.448], [2.659, 9.543, 20.361], [1.532, 0.702, 20.798], [3.944, 5.871, 24.074], [1.512, 5.912, 18.857], [6.527, 4.123, 22.972], [6.833, 2.401, 16.01], [10.339, 7.624, 24.502], [5.094, 4.122, 24.499], [2.65, 7.624, 24.45], [9.596, 6.04, 18.868], [1.449, 4.059, 20.776], [9.187, 9.371, 24.069], [2.684, 5.875, 22.493], [0.156, 2.373, 22.68], [5.403, 9.373, 22.682], [6.775, 4.086, 20.805], [9.189, 2.372, 24.07], [7.36, 3.282, 14.28], [8.79, 2.08, 17.074], [5.09, 0.622, 24.501], [5.535, 0.421, 19.313], [7.897, 0.624, 24.434], [10.337, 0.622, 24.498], [0.153, 4.219, 19.012], [10.263, 8.518, 15.864], [7.9, 4.124, 24.447], [9.554, 7.619, 20.844], [6.52, 0.623, 22.969], [7.931, 2.38, 22.486], [8.386, 9.37, 20.37], [0.159, 5.874, 22.685], [10.341, 4.121, 24.5], [6.886, 7.634, 20.763], [1.274, 0.623, 22.976], [9.188, 5.87, 24.072], [1.617, 8.946, 18.794], [1.753, 7.597, 20.869], [6.523, 7.623, 22.968], [4.42, 6.206, 19.391], [2.741, 5.727, 20.394], [1.862, 2.907, 18.383], [8.345, 5.081, 14.828], [2.682, 2.369, 22.494], [8.23, 5.881, 20.396], [5.404, 2.373, 22.681], [8.316, 2.252, 20.36], [3.949, 0.704, 20.539], [1.787, 5.032, 13.286], [0.726, 10.215, 12.74], [0.264, 7.649, 19.264], [6.732, 9.295, 14.758], [1.335, 3.421, 15.338], [8.419, 0.127, 16.479], [10.054, 4.575, 15.226], [0.908, 5.825, 14.72], [1.751, 2.291, 16.571], [9.18, 2.675, 15.066], [9.728, 2.352, 18.846], [6.895, 5.824, 18.871], [6.742, 9.585, 16.568], [9.294, 4.132, 20.543], [10.102, 10.145, 15.373], [2.515, 3.119, 12.686], [0.304, 1.125, 16.608], [6.093, 7.979, 16.997], [3.933, 4.024, 20.542], [4.468, 9.062, 19.462], [10.332, 4.344, 13.125], [5.845, 6.884, 14.142], [9.854, 4.09, 17.08], [9.596, 10.175, 13.462], [5.12, 2.403, 16.879], [5.613, 4.235, 14.203]]}, "structure_after_r2SCAN": {"cell_angstrom": [10.5, 10.5, 30.0], "elements": "O O O O O O O O Si O Si O O O Si O Si O O Si O Si O O Si Si Si O O O Si O O O Si O Si O O O Si O O O O O O O O Si Si Si Si O Si O O O O Si O O Si O Si O Si O O O Si Si Hf O O Hf Hf O O O O Hf O O O O O Hf O Hf O O O O Hf O O Hf O Hf O Hf O O O O O O Hf O O O O Hf Hf Hf O Hf O O Hf O O O Hf O Hf O O O Hf Hf O O Hf O Hf O O O Hf O Hf O Ti Ti Nb O O O Nb O Ti O O O Ti O Nb O O O O O O O O O Nb O", "tags": "00101010110110110010100000011110010101010110100010100010111100111010101121212222121221211112112121121212221122221211212211212212212211211112121111111111111111111111111111", "positions_angstrom": [[5.346, 7.885, 5.817], [6.791, 5.822, 6.218], [8.568, 9.713, 10.379], [0.037, 2.566, 7.033], [5.296, 3.972, 17.317], [3.437, 4.273, 8.452], [5.806, 2.995, 11.39], [1.665, 0.792, 6.065], [4.592, 9.767, 11.603], [7.747, 1.696, 10.504], [1.586, 2.216, 6.827], [7.928, 4.19, 12.295], [9.435, 7.372, 10.816], [2.336, 8.826, 7.564], [8.47, 0.607, 9.592], [1.384, 3.238, 9.923], [7.77, 0.373, 6.666], [4.191, 5.452, 6.194], [7.072, 4.905, 9.94], [1.474, 7.513, 8.04], [5.797, 0.25, 11.169], [8.383, 5.905, 6.487], [7.542, 0.557, 8.262], [5.347, 9.317, 8.014], [9.937, 8.491, 6.277], [5.214, 8.133, 9.128], [2.143, 9.734, 6.203], [9.849, 2.5, 11.481], [4.994, 8.857, 12.85], [4.253, 8.758, 10.316], [8.02, 8.256, 10.852], [5.153, 6.782, 8.213], [8.458, 3.424, 8.353], [4.759, 2.031, 18.84], [2.932, 2.97, 9.267], [3.481, 0.333, 12.202], [5.375, 6.476, 6.616], [6.72, 7.945, 9.883], [8.534, 5.994, 8.113], [1.04, 8.657, 11.811], [9.028, 3.075, 6.855], [7.112, 1.614, 13.128], [9.635, 4.791, 10.393], [8.937, 9.77, 6.367], [1.224, 6.064, 11.875], [9.098, 7.178, 5.741], [3.725, 9.862, 5.762], [1.899, 6.135, 7.26], [10.039, 1.095, 9.353], [8.52, 4.809, 9.223], [5.137, 5.523, 13.575], [2.922, 4.879, 7.021], [5.168, 9.394, 6.385], [10.449, 7.977, 7.732], [6.34, 8.262, 13.547], [0.84, 8.941, 5.498], [5.564, 5.527, 11.973], [1.383, 1.078, 11.324], [7.492, 8.177, 12.387], [0.395, 2.022, 10.377], [6.382, 10.398, 5.952], [2.355, 1.893, 8.214], [0.594, 7.307, 11.032], [3.69, 2.203, 10.422], [6.599, 1.583, 11.619], [8.192, 1.866, 6.158], [2.87, 1.806, 11.797], [2.261, 3.598, 6.23], [1.44, 7.258, 9.624], [8.988, 4.465, 6.003], [9.511, 4.023, 11.836], [6.532, 4.423, 11.363], [4.159, 2.136, 24.118], [9.476, 0.324, 20.69], [2.87, 3.89, 24.488], [6.051, 7.418, 18.959], [1.494, 3.888, 23.019], [0.372, 9.139, 22.722], [8.152, 5.632, 22.528], [8.146, 9.133, 22.527], [5.671, 0.14, 17.21], [4.156, 9.136, 24.119], [7.198, 9.266, 18.846], [5.625, 5.637, 22.721], [5.31, 7.386, 24.54], [7.347, 1.929, 18.626], [2.898, 9.137, 22.536], [5.671, 4.156, 19.32], [9.712, 8.604, 18.732], [2.959, 2.1, 20.313], [1.495, 10.251, 14.347], [8.116, 7.385, 24.48], [6.963, 0.444, 20.894], [3.685, 1.756, 16.094], [1.493, 7.389, 23.02], [3.526, 5.591, 13.624], [2.865, 0.387, 24.49], [2.876, 9.312, 20.41], [1.748, 0.469, 20.83], [4.162, 5.636, 24.116], [1.713, 5.68, 18.896], [6.745, 3.888, 23.014], [6.984, 2.252, 16.047], [10.556, 7.389, 24.544], [5.312, 3.887, 24.541], [2.868, 7.39, 24.492], [9.794, 5.81, 18.919], [1.648, 3.828, 20.813], [9.404, 9.136, 24.111], [2.902, 5.64, 22.535], [0.374, 2.139, 22.722], [5.62, 9.139, 22.724], [6.977, 3.85, 20.842], [9.406, 2.138, 24.112], [7.459, 3.181, 14.337], [8.94, 1.904, 17.099], [5.308, 0.388, 24.543], [5.737, 0.2, 19.361], [8.115, 0.389, 24.476], [10.555, 0.388, 24.54], [0.34, 3.991, 19.058], [10.447, 8.352, 15.842], [8.118, 3.89, 24.489], [9.77, 7.4, 20.897], [6.738, 0.388, 23.011], [8.148, 2.146, 22.528], [8.593, 9.142, 20.406], [0.377, 5.64, 22.727], [10.559, 3.886, 24.542], [7.094, 7.416, 20.791], [1.491, 0.388, 23.018], [9.406, 5.636, 24.114], [1.826, 8.708, 18.838], [1.958, 7.367, 20.906], [6.74, 7.388, 23.01], [4.624, 5.996, 19.462], [2.937, 5.497, 20.435], [2.035, 2.69, 18.426], [8.479, 4.933, 14.905], [2.9, 2.134, 22.537], [8.438, 5.656, 20.437], [5.622, 2.139, 22.723], [8.505, 2.018, 20.397], [4.167, 0.473, 20.603], [1.855, 4.985, 13.238], [0.794, 10.174, 12.743], [0.479, 7.42, 19.313], [6.814, 9.204, 14.774], [1.475, 3.245, 15.422], [8.582, -0.05, 16.497], [10.185, 4.374, 15.262], [1.022, 5.643, 14.745], [1.913, 2.094, 16.616], [9.315, 2.517, 15.051], [9.881, 2.14, 18.86], [7.092, 5.601, 18.91], [6.898, 9.386, 16.599], [9.494, 3.901, 20.59], [10.248, 9.981, 15.394], [2.553, 3.079, 12.679], [0.448, 0.945, 16.629], [6.28, 7.775, 17.018], [4.13, 3.799, 20.577], [4.671, 8.84, 19.494], [10.415, 4.238, 13.122], [5.9, 6.828, 14.147], [9.995, 3.891, 17.117], [9.688, 10.082, 13.495], [5.271, 2.177, 16.938], [5.729, 4.173, 14.225]]}, "run_times": ["melt and quench of 2 cells with the learned potential PET-MAD, 64 runs (170 atoms): 3,146 to 6,176 s each on 4 vCPUs (AMD EPYC, Intel Xeon).", "r²SCAN relaxation, 128 runs (170 atoms): 121 to 944 s each on 16 vCPUs (AMD EPYC, Intel Xeon).", "HSE06 single point, 4 runs (170 atoms): 525 to 1,645 s each on 16 vCPUs (AMD EPYC, Intel Xeon)."]}